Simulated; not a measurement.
{"material": "A free film of polar orthorhombic (Pca2₁) Hf0.5Zr0.5O2 with (100) faces, 6 layers of cations thick, in a 1×2 cell, at its crystal's own lattice, bare, doped with 1 × (2 Sm for Hf and 1 O vacancy) in the cell", "series": ["A free film of polar orthorhombic (Pca2₁) Hf0.5Zr0.5O2 with (100) faces, 6 layers of cations thick, in a 1×2 cell, at its crystal's own lattice, bare, doped with 1 × (a dopant's neutral group) in the cell. What changes is the dopant.", "A free film of Hf0.5Zr0.5O2, 6 layers of cations thick, with 4 in each, at its crystal's own lattice, doped with 1 × (2 Sm for Hf and 1 O vacancy) in the cell. What changes is the phase and its face.", "A free film of a compound in the phase polar orthorhombic (Pca2₁) with (100) faces, 6 layers of cations thick, in a 1×2 cell, at its crystal's own lattice, bare, doped with 1 × (2 Sm for the host's cation and 1 O vacancy) in the cell. What changes is the compound."], "method": "Plane-wave PAW DFT in VASP 6.6.1, with static nuclei and a 600 eV cutoff, on a neutral periodic film of Zr12Hf10Sm2O47 with 14 Å of vacuum and a dipole correction. It was cut from the crystal's r²SCAN+rVV10 structure (indexed on a cell of 5.248, 5.039 and 5.061 Å at 90.0°, 90.2° and 90.0°), with a face of 5.039 × 10.123 Å at 90.0°. Hf and Zr fill alternate planes, which cross the film. The 4f shell of Sm is held in the core. Energies are on a 2×1 k-mesh that is shifted off Γ. Levels are on a 2×1 one with Γ, which can miss a band's edge, and so are HSE06's energies, as differences from r²SCAN+rVV10's. One-shot HSE06 is HSE06's energy and levels on r²SCAN+rVV10's orbitals, without self-consistency. There is no vibrational energy, substrate or electrode. The cell has 24 cation sites, 4 in each layer, so the dopants aren't dilute. At each depth the learned potential PET-MAD, with an electrostatic term of ours, searched their sites and surroundings, from the undoped film's r²SCAN+rVV10 structure. The dopants stay in the named layers of cations, or for an anion beside them, and anything that only balances their charge may lie about a layer further. The middle is only 2 layers under a face's, so it isn't the bulk. It is both central layers, which dopants may share, so the sign of the vacuum's step there can depend on which the search took. A dopant may also take a Zr's place, and that Zr then takes a nearby Hf's in its layer. r²SCAN+rVV10 relaxed the lowest few, with every atom free and steps from PET-MAD, and the other functionals' values are single points on the lowest that keeps the phase, or failing that the lowest. For the solution energy the undoped film takes up 2 cations of bixbyite Sm2O3 and gives off 2 cations of monoclinic HfO2. By our own mark, a doped film keeps its phase if the bonds of the half of its cations that lie furthest from the dopants are, as vectors, within 0.16 Å of the undoped film's on average.", "known_errors": ["r²SCAN+rVV10's segregation energies, against 4 estimated from annealed surfaces (Y in ZrO2 and Al2O3, Ca in MgO and Mg in Al2O3): 143% off on average (our mark is 50%), and 3 are too large in size; 4 of 4 have the right sign. This missed our marks. Their trends across dopants, and the solution energies, are unchecked.", "The crystals' ionisation energies in HSE06, one-shot or self-consistent, against 9 from photoemission on oxides and GaN: 7% off on average (our mark is 10%), and 3 are too large in size; the changes between them are 71% off (mark 50%), and 24 of 27 go the right way. This missed our marks.", "A search with twice the effort, from another seed, found a lower form, by over 0.05 eV a cell, in 3 of 35 of the dopants' depths that keep their phase. The largest gain was 1.05 eV a cell, or 70% of their mean solution energy.", "In PBEsol, Quantum ESPRESSO's energies for each area differ from VASP's by 1.1% on average, in 82 of our bare films.", "On average over the 306 of our bare Hf0.5Zr0.5O2 films that had both, one-shot HSE06 differs from self-consistent HSE06 by 0.2% in the energy for each area, +0.05 eV (+0.6%) in the ionisation energy and +0.13 eV (+2.4%) in the gap.", "A dopant's own empty level may be further off. One-shot gaps are wider than self-consistent ones by 10% in TiO2, 32% in CeO2, and within 5% of them in our other compounds that had both.", "A doped film often has several nearly tied forms, and which is lowest can change the vacuum's step by 1 eV, or as much as its whole size."], "doubts": ["Some of these results are doubtful; see the notes after them."], "thickness_at_the_crystal's_density_nm": 1.57, "segregation_energy_eV_per_Sm": {"about": "The film's energy with the dopants there, over that with them in its middle.", "in the top layer": {"r²SCAN+rVV10": -0.782, "r²SCAN": -0.715, "PBEsol": -0.667, "LDA": -0.738, "one-shot HSE06": -0.634, "methods_agree_on_the_sign": "yes"}, "in the second layer": {"r²SCAN+rVV10": -0.65, "r²SCAN": -0.658, "PBEsol": -0.689, "LDA": -0.664, "one-shot HSE06": -0.683, "methods_agree_on_the_sign": "yes"}}, "about_the_edges": "Against the vacuum beside each face. The film's own edges are its last filled and first empty levels, wherever in the film they lie.", "the_undoped_film's_own_edges_eV": {"r²SCAN+rVV10": {"top": {"ionisation_energy": 7.39, "electron_affinity": 3.5}, "bottom": {"ionisation_energy": 7.58, "electron_affinity": 3.69}, "gap": 3.89}, "one-shot HSE06": {"top": {"ionisation_energy": 8.16, "electron_affinity": 3.04}, "bottom": {"ionisation_energy": 8.35, "electron_affinity": 3.23}, "gap": 5.12}}, "about_the_sites": "Coordinations are Hoppe's effective ones, with their weighted bond lengths, and charges are Bader's. A vacancy's place is the undoped film's O site that is left over when the others are paired with the doped film's anions. Those often move so that two or more sites share the vacancy, and another of them, a few Å away, could then as well have been given.", "with_the_dopants": {"in the top layer": {"search": "PET-MAD relaxed 807 starts, of which 99 left the phase, and r²SCAN+rVV10 relaxed 4. Of PET-MAD's starts, 11 came from the forms that like dopants or hosts take. The others ended -0.35 (out of the phase), +0.01 and +0.06 eV from this one.", "r²SCAN+rVV10_change_in_the_bonds_far_from_them_A": 0.02, "that_change_in_each_layer_from_the_top_A": [0.86, 0.35, 0.13, 0.03, 0.02, 0.01], "solution_energy_eV_per_Sm": {"r²SCAN+rVV10": -0.054, "r²SCAN": 0.033, "PBEsol": -0.049, "LDA": -0.225, "one-shot HSE06": 0.052, "methods_agree_on_the_sign": "no"}, "change_from_the_undoped_film_in_the_top's_vacuum_over_the_bottom's_eV": {"r²SCAN+rVV10": -1.35, "r²SCAN": -1.36, "PBEsol": -1.29, "LDA": -1.28}, "the_film's_own_edges_eV": {"r²SCAN+rVV10": {"top": {"ionisation_energy": 6.04, "electron_affinity": 2.09}, "bottom": {"ionisation_energy": 7.59, "electron_affinity": 3.63}, "gap": 3.96}, "one-shot HSE06": {"top": {"ionisation_energy": 6.82, "electron_affinity": 1.86}, "bottom": {"ionisation_energy": 8.36, "electron_affinity": 3.4}, "gap": 4.96}}, "r²SCAN+rVV10_sites": [{"what": "Sm", "depth_under_the_top_layer_A": -0.25, "coordination": 5.2, "bond_A": 2.303, "bader_charge_e": 2.14}, {"what": "Sm", "depth_under_the_top_layer_A": -0.28, "distances_to_those_before_A": [4.45], "coordination": 4.6, "bond_A": 2.294, "bader_charge_e": 2.12}, {"what": "O vacancy", "depth_under_the_top_layer_A": -1.03, "distances_to_those_before_A": [4.1, 2.45]}]}, "in the second layer": {"search": "PET-MAD relaxed 809 starts, of which 122 left the phase, and r²SCAN+rVV10 relaxed 5. Of PET-MAD's starts, 13 came from the forms that like dopants or hosts take. The others ended +1.09, +1.11 (out of the phase), +1.13 and +1.35 eV from this one.", "r²SCAN+rVV10_change_in_the_bonds_far_from_them_A": 0.02, "that_change_in_each_layer_from_the_top_A": [0.99, 0.54, 0.11, 0.04, 0.01, 0.01], "solution_energy_eV_per_Sm": {"r²SCAN+rVV10": 0.077, "r²SCAN": 0.09, "PBEsol": -0.071, "LDA": -0.15, "one-shot HSE06": 0.004, "methods_agree_on_the_sign": "no"}, "change_from_the_undoped_film_in_the_top's_vacuum_over_the_bottom's_eV": {"r²SCAN+rVV10": -0.02, "r²SCAN": -0.01, "PBEsol": -0.02, "LDA": -0.02}, "the_film's_own_edges_eV": {"r²SCAN+rVV10": {"top": {"ionisation_energy": 7.38, "electron_affinity": 3.37}, "bottom": {"ionisation_energy": 7.59, "electron_affinity": 3.58}, "gap": 4.01}, "one-shot HSE06": {"top": {"ionisation_energy": 8.15, "electron_affinity": 2.95}, "bottom": {"ionisation_energy": 8.36, "electron_affinity": 3.16}, "gap": 5.2}}, "r²SCAN+rVV10_sites": [{"what": "Sm", "depth_under_the_top_layer_A": 2.43, "coordination": 6.7, "bond_A": 2.345, "bader_charge_e": 2.18}, {"what": "Sm", "depth_under_the_top_layer_A": 2.6, "distances_to_those_before_A": [4.75], "coordination": 5.7, "bond_A": 2.324, "bader_charge_e": 2.13}, {"what": "O vacancy", "depth_under_the_top_layer_A": 1.13, "distances_to_those_before_A": [4.2, 2.36]}]}, "in the middle": {"search": "PET-MAD relaxed 864 starts, of which 415 left the phase, and r²SCAN+rVV10 relaxed 4. Of PET-MAD's starts, 15 came from the forms that like dopants or hosts take. The others ended -0.35 (out of the phase), -0.01 (out of the phase) and +0.06 eV from this one.", "r²SCAN+rVV10_change_in_the_bonds_far_from_them_A": 0.13, "that_change_in_each_layer_from_the_top_A": [0.02, 0.05, 0.14, 0.39, 0.43, 0.36], "solution_energy_eV_per_Sm": {"r²SCAN+rVV10": 0.727, "r²SCAN": 0.748, "PBEsol": 0.618, "LDA": 0.513, "one-shot HSE06": 0.687, "methods_agree_on_the_sign": "yes"}, "change_from_the_undoped_film_in_the_top's_vacuum_over_the_bottom's_eV": {"r²SCAN+rVV10": 0.46, "r²SCAN": 0.46, "PBEsol": 0.42, "LDA": 0.42}, "the_film's_own_edges_eV": {"r²SCAN+rVV10": {"top": {"ionisation_energy": 7.65, "electron_affinity": 3.71}, "bottom": {"ionisation_energy": 7.38, "electron_affinity": 3.44}, "gap": 3.94}, "one-shot HSE06": {"top": {"ionisation_energy": 8.42, "electron_affinity": 3.33}, "bottom": {"ionisation_energy": 8.15, "electron_affinity": 3.07}, "gap": 5.09}}, "r²SCAN+rVV10_sites": [{"what": "Sm", "depth_under_the_top_layer_A": 7.89, "coordination": 6.5, "bond_A": 2.305, "bader_charge_e": 2.11}, {"what": "Sm", "depth_under_the_top_layer_A": 7.97, "distances_to_those_before_A": [3.66], "coordination": 5.8, "bond_A": 2.289, "bader_charge_e": 2.09}, {"what": "O vacancy", "depth_under_the_top_layer_A": 9.11, "distances_to_those_before_A": [2.35, 2.01]}]}}, "r²SCAN+rVV10_structure_with_the_dopants_in_the_top_layer": {"cell_A": [[5.039, 0.0, 0.0], [0.0, 10.123, 0.0], [0.0, 0.0, 29.4]], "fractional_positions": {"O": "0.9730 0.2550 0.7624; 0.3596 0.8885 0.7513; 0.7971 0.6965 0.7510; 0.8881 0.0238 0.7032; 0.1579 0.4716 0.7004; 0.5244 0.2435 0.6879; 0.4758 0.7343 0.6710; 0.4483 0.9895 0.6676; 0.6331 0.4859 0.6663; 0.9785 0.7687 0.6661; 0.0228 0.2488 0.6629; 0.0990 0.5392 0.6099; 0.0349 0.0256 0.6063; 0.5481 0.2421 0.5966; 0.5213 0.7440 0.5856; 0.5506 0.4938 0.5809; 0.5188 0.9923 0.5808; 0.0229 0.7671 0.5715; 0.0731 0.2921 0.5714; 0.9463 0.0387 0.5171; 0.9408 0.5344 0.5170; 0.4705 0.2353 0.5048; 0.4549 0.7372 0.5009; 0.4689 0.4874 0.4927; 0.4730 0.9875 0.4907; 0.9419 0.2839 0.4790; 0.9342 0.7857 0.4780; 0.0579 0.5363 0.4271; 0.0543 0.0354 0.4265; 0.5314 0.2381 0.4149; 0.5354 0.7376 0.4133; 0.5301 0.4889 0.4017; 0.5267 0.9890 0.4003; 0.0592 0.2833 0.3888; 0.0608 0.7825 0.3877; 0.9520 0.5293 0.3360; 0.9534 0.0285 0.3356; 0.4807 0.2369 0.3267; 0.4775 0.7371 0.3259; 0.4766 0.4879 0.3074; 0.4785 0.9875 0.3064; 0.9593 0.2705 0.2990; 0.9559 0.7711 0.2981; 0.9954 0.5019 0.2433; 0.9971 0.0029 0.2430; 0.4929 0.2352 0.2381; 0.4905 0.7334 0.2376", "Sm": "0.2146 0.6675 0.7319; 0.2535 0.1062 0.7306", "Zr": "0.6893 0.8559 0.7145; 0.8397 0.3564 0.7120; 0.3152 0.3810 0.6361; 0.2624 0.8608 0.6241; 0.7447 0.3586 0.5391; 0.7272 0.8669 0.5352; 0.2645 0.3626 0.4482; 0.2640 0.8621 0.4467; 0.7398 0.3639 0.3579; 0.7384 0.8634 0.3574; 0.2533 0.3636 0.2686; 0.2532 0.8632 0.2681", "Hf": "0.7309 0.1112 0.6402; 0.7594 0.6335 0.6275; 0.2555 0.1216 0.5507; 0.2689 0.6073 0.5465; 0.7353 0.1135 0.4582; 0.7331 0.6124 0.4580; 0.2603 0.1148 0.3677; 0.2637 0.6139 0.3676; 0.7397 0.1186 0.2757; 0.7373 0.6187 0.2756"}}, "notes_on_the_results": {"doubts": ["The film with the dopants in the top layer is only metastable. Another, in which the bonds far from them change by 0.45 Å, lies 0.35 eV a cell lower in r²SCAN+rVV10. No barrier towards the lower film was calculated, so this one may only rest on a shoulder on the way there.", "With the host's own atoms put back, the film with the dopants in the second layer relaxes in PET-MAD to 1.64 eV over the undoped film, so its values probably include a lasting rearrangement of the host.", "The film with the dopants in the middle is only metastable. Another, in which the bonds far from them change by 0.30 Å, lies 0.35 eV a cell lower in r²SCAN+rVV10. No barrier towards the lower film was calculated, so this one may only rest on a shoulder on the way there.", "With the dopants in the middle, the bonds of a face's layer change by 0.36 Å, though the film passes our mark, so the values that count from it include that rearrangement.", "The undoped film may have such a lower form too, whether or not its own record has found one, so this doesn't show that the dopants cause it."]}, "run_times": ["a crystal's r²SCAN+rVV10 relaxation in VASP, with steps from PET-MAD, 2 runs (12 atoms): 281 to 473 s each on 16 vCPUs (AMD EPYC, Intel Xeon).", "a search of the faces with the learned potential PET-MAD, 4 runs (36 to 72 atoms): 195 to 496 s each on 16 vCPUs (AMD EPYC, Intel Xeon).", "a film's r²SCAN+rVV10 relaxation in VASP, with steps from PET-MAD, 23 runs (36 to 72 atoms): 476 to 2,399 s each on 16 vCPUs (AMD EPYC, Intel Xeon).", "a search of the dopants' sites with the learned potential PET-MAD, 12 runs (71 atoms): 298 to 657 s each on 32 vCPUs (AMD EPYC, Intel Xeon).", "a search of the dopants' sites with the learned potential PET-MAD, 8 runs (71 atoms): 19 to 190 s each on 8 vCPUs (AMD EPYC, Intel Xeon).", "a film's single points in VASP, in r²SCAN+rVV10, r²SCAN, PBEsol and the LDA, with Bader's charges by critic2, 4 runs (71 to 72 atoms): 1,396 to 2,594 s each on 16 vCPUs (AMD EPYC, Intel Xeon).", "a film's one-shot HSE06 single point in VASP, after one in r²SCAN+rVV10, 4 runs (71 to 72 atoms): 888 to 1,399 s each on 16 vCPUs (AMD EPYC).", "a crystal's single points in VASP, in r²SCAN+rVV10, r²SCAN, PBEsol and the LDA, with Bader's charges by critic2 (24 atoms): 302 s on 8 vCPUs (AMD EPYC).", "a crystal's one-shot HSE06 single point in VASP, after one in r²SCAN+rVV10, 2 runs (24 to 40 atoms): 170 to 706 s each on 16 vCPUs (AMD EPYC, Intel Xeon).", "a crystal's r²SCAN+rVV10 relaxation in VASP, with steps from PET-MAD (40 atoms): 1,708 s on 32 vCPUs (AMD EPYC).", "a crystal's single points in VASP, in r²SCAN+rVV10, r²SCAN, PBEsol and the LDA, with Bader's charges by critic2 (40 atoms): 703 s on 32 vCPUs (Intel Xeon).", "a crystal's single points in VASP, in r²SCAN+rVV10, r²SCAN, PBEsol and the LDA, with Bader's charges by critic2 (12 atoms): 176 s on 16 vCPUs (AMD EPYC).", "a crystal's one-shot HSE06 single point in VASP, after one in r²SCAN+rVV10 (12 atoms): 135 s on 8 vCPUs (AMD EPYC)."]}